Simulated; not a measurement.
{"formula": "Rb2Nb6VCl18", "space_group": "R-3", "property": "surface energy and band edges", "of": {"face": "(1 0 -1 1)", "terminations": ["Cl, with V at 0.26 Å beneath it as cut", "Cl, with 2 Cl at 0.57 Å beneath it as cut"]}, "method": {"name": "r²SCAN+U (U = 1 eV on V) on a slab, with HSE06 for the band edges that are marked so", "program": "dft", "known_error": "Magnets with a gap are untested, and on ten faces of other crystals ionisation energies were on average 0.8 eV too low in r²SCAN and 0.4 eV off in HSE06, and up to 1.7 and 1.1 too low. No slab in those tests had a U."}, "notes": ["The slab was started in the crystal's magnetic order, and no other was tried at the face.", "The moments are sizes, for each element's outermost atoms, however deep those lie. Each is within a sphere whose radius is about 0.4 of its atom's shortest bond, so a change in that bond at the face changes the value by that alone.", "The cut breaks 6.1 Rb–Cl (3.49 to 3.55 Å), 2.4 V–Cl (2.56 Å) and 1.2 Nb–Cl (2.65 Å) bonds per nm², for the two new faces together.", "The slab's two sides differ, so its energy and stress are their means, and any pair of numbers is in the order of the terminations.", "With a U, the d or f electrons at a face may have several states, and no other was sought.", "The slab is bare and stoichiometric. A learned potential (PET-OMat) chose its cut and starting positions, from which r²SCAN+U relaxed it, with its middle held. A reconstruction may have been missed.", "The remaining notes are on the crystal's structure and ground state.", "In our tests on five chlorides and bromides, the gap in r²SCAN with a U was up to 1.5 eV too narrow.", "r²SCAN+U can choose the wrong magnetic order, or give one to a crystal that really has none."], "caution": "The crystal's structure or ground state is in some doubt; see the notes after the results.", "values": {"mean_surface_energy_J_per_m2": 0.23, "ionisation_energy_eV": [5.51, 5.15], "electron_affinity_eV": [4.36, 4.01], "ionisation_energy_hse06_eV": [5.67, 5.32], "electron_affinity_hse06_eV": [4.12, 3.77], "mean_tensile_surface_stress_averaged_over_directions_N_per_m": -0.1, "outer_atoms_move_out_from_slab_middle_A": [{"Cl": 0.07}, {"Cl": 0.03}], "moment_within_spheres_of_topmost_atoms_μB": [{"V": 2.39}, {"V": 2.55}], "their_moment_within_spheres_in_the_crystal_μB": [{"V": 2.55}, {"V": 2.55}]}, "structure": {"cell": {"a": 9.256, "c": 25.409}, "sites": [["Rb", "6c", 0, 0, 0.277], ["Nb", "18f", 0.045, 0.2009, 0.5469], ["V", "3a", 0, 0, 0], ["Cl", "18f", 0.0242, 0.2374, 0.9418], ["Cl", "18f", 0.0471, 0.2469, 0.1672], ["Cl", "18f", 0.0521, 0.2364, 0.3894]], "relaxed_in": "r²SCAN+U (U = 1 eV on V)", "starting_structure": "a calculated one from the Materials Cloud three-dimensional crystals database, as copied in the data set Massive Atomic Diversity", "slab": {"atoms": 81, "thickness_A": 22.9, "surface_cell": {"a": 9.26, "b": 10.01, "gamma": 117.5}}}, "ground_state": {"method": "r²SCAN+U", "program": "dft", "energy_above_hull_meV_per_atom": 0, "magnetic_order": "ferromagnetic", "kind_of_order_is_decided_in_this_method": false}, "notes_on_the_results": {"notes": ["The remaining notes are on the crystal's structure and ground state.", "The magnetic order is undecided, since the lowest states are too close to rank with confidence. The spins lie 9.3 Å or more apart and hardly couple, so they would be paramagnetic at all but the lowest temperatures."]}, "run_times": {"this_property": ["The learned potential PET-OMat, first guess at the structure, which DFT may not use (27 atoms): 10 s on 4 vCPUs (AMD EPYC).", "The learned potential PET-OMat, screening and relaxations of candidate slabs, 4 runs: from 64 s (at most 96 atoms, 1 face) to 5.9 min (at most 200 atoms, 6 faces) on 16 vCPUs (AMD EPYC), summing to 12 min.", "r²SCAN+U relaxation in a fixed cell, 8 runs (spin-polarised, cell with vacuum): from 80 s (54 atoms, 4 k-points, 6 steps) to 5.0 min (135 atoms, 4 k-points, 5 steps) on 16 vCPUs (AMD EPYC), summing to 24 min.", "r²SCAN+U relaxation in a fixed cell (135 atoms, 12 k-points, spin-polarised, cell with vacuum, 4 steps): 6.5 min on 32 vCPUs (AMD EPYC).", "r²SCAN+U single point, 16 runs (spin-polarised): from 20 s (27 atoms, 24 k-points) to 6.4 min (81 atoms, 24 k-points, cell with vacuum) on 16 vCPUs, summing to 27 min.", "r²SCAN+U single point (135 atoms, 24 k-points, spin-polarised, cell with vacuum): 7.7 min on 32 vCPUs (AMD EPYC).", "r²SCAN+U single point with band energies, 4 runs (spin-polarised): from 10 s (27 atoms, 16 k-points, bands at 1 k-point) to 6.3 min (135 atoms, 4 k-points, bands at 14 k-points, cell with vacuum) on 16 vCPUs (AMD EPYC), summing to 14 min.", "HSE06 single point with band energies (27 atoms, 16 k-points, bands at 2 k-points, spin-polarised): 83 s on 16 vCPUs (AMD EPYC).", "PBEsol+U single point (27 atoms, 9 k-points, spin-polarised): 15 s on 4 vCPUs (AMD EPYC).", "HSE06 single point (27 atoms, 16 k-points, spin-polarised): 3.2 min on 16 vCPUs (AMD EPYC).", "HSE06 single point, 3 runs (spin-polarised, cell with vacuum): from 4.1 min (54 atoms, 4 k-points) to 6.2 min (81 atoms, 2 k-points) on 16 vCPUs (AMD EPYC), summing to 15 min.", "HSE06 single point (81 atoms, 4 k-points, spin-polarised, cell with vacuum): 15 min on 32 vCPUs (Intel Xeon).", "Together these used 41 vCPU-hours.", "These runs were for 4 cuts of its faces together."]}}